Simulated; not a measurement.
{"formula": "Rb2PuTa3O12", "space_group": "R-3m", "property": "orbital make-up of the electronic states", "method": {"name": "r²SCAN+U (U = 1 eV on Pu), with Löwdin's projections of the states", "program": "dft", "known_error": "We haven't tested it with a U on an f shell, and without a U another choice of orbitals often changes a share by 10 to 60% of itself, and typically moves a centre by 0.1 eV, or by 0.3 for an early metal's d and 0.7 for a metal's p."}, "notes": ["The DFT code projects the states on free atoms' orbitals, made orthogonal by Löwdin's method, and our own script averages over energy, so counts and shares are approximate.", "A shell's centre is the mean energy of the middle 80% of its filled states, over all its element's atoms, and its marks are the means around their 10% and 90% points. Its count includes its share of the bonds, so a formally empty shell has one too.", "What a shell has below the lowest energy that is counted, as in the 2s bands of N, O and F, is left out, so its count can be short.", "Energies are from the valence-band top, and states are counted down to −12 eV, or −17 for Rb 4p. A shell may have gaps between its marks, so its centre is a mean and needn't be a level. Weight in a distant band can pull a mark far out, and the centre too.", "The U lowers the filled states of the shell that it acts on and raises the empty ones, so these figures depend on its size.", "In reality the 5f states of Pu are much changed by spin–orbit coupling and by correlation, which are left out, so their figures are only a rough guide.", "The shares of the highest filled and the lowest empty state are means over any states that are degenerate with them. Those within 0.3 eV can differ, since a flatter band nearby can outweigh that state.", "The rest of the states lies in shells that aren't named, such as most elements' outer s, or in no orbital, as between the atoms. Most metals' empty p shells aren't projected on, so their neighbours' counts and shares take in part of that weight.", "The d shell of Pu is wide enough to take in part of the neighbours' states, so its weight in the filled states can be too high.", "These states are calculated without spin–orbit coupling, which would split Rb 4p and Ta 5d.", "The remaining notes are on the crystal's structure and ground state.", "With spin–orbit coupling a gap in r²SCAN+U is usually too narrow, so it needn't be nearer the real one than the gap without.", "r²SCAN+U can choose the wrong magnetic order, or give one to a crystal that really has none."], "caution": "The crystal's structure or ground state is in some doubt; see the notes after the results.", "structure": {"cell": {"a": 7.381, "c": 18.632}, "sites": [["Rb", "6c", 0, 0, 0.3913], ["Pu", "3a", 0, 0, 0], ["Ta", "9d", 0.5, 0, 0.5], ["O", "18h", 0.1255, 0.8745, 0.1855], ["O", "18h", 0.1279, 0.8721, 0.9386]], "relaxed_in": "r²SCAN+U (U = 1 eV on Pu)", "starting_structure": "a calculated one from the Alexandria database"}, "values": {"filled_shells": {"Rb 4p": {"electrons_per_atom": 6.0, "centre_eV": -9.18, "lower_mark_eV": -9.3, "upper_mark_eV": -9.1}, "Pu 6d": {"electrons_per_atom": 1.6, "centre_eV": -3.71, "lower_mark_eV": -4.9, "upper_mark_eV": -1.7}, "Pu 5f": {"electrons_per_atom": 4.7, "centre_eV": -2.27, "lower_mark_eV": -3.7, "upper_mark_eV": -1.0}, "Ta 5d": {"electrons_per_atom": 2.3, "centre_eV": -3.48, "lower_mark_eV": -5.0, "upper_mark_eV": -1.5}, "O 2p": {"electrons_per_atom": 4.8, "centre_eV": -2.22, "lower_mark_eV": -4.5, "upper_mark_eV": -0.5}}, "shares_within_0.3_eV_of_the_valence_band_top_percent": {"O 2p": 94, "Pu 5f": 2, "Ta 5d": 1, "the rest": 3}, "shares_within_0.3_eV_of_the_conduction_band_bottom_percent": {"Pu 5f": 74, "O 2p": 20, "Ta 5d": 3, "the rest": 2}, "shares_of_the_highest_filled_state_percent": {"O 2p": 97, "Ta 5d": 1, "the rest": 2}, "shares_of_the_lowest_empty_state_percent": {"Pu 5f": 76, "Ta 5d": 13, "O 2p": 10, "the rest": 1}}, "ground_state": {"method": "r²SCAN+U", "program": "dft", "energy_above_hull_meV_per_atom": 50, "magnetic_order": "antiferromagnetic"}, "notes_on_the_results": {"notes": ["The highest energy at which Rb 4p holds most of the states is −9.07 eV, and the next band begins 3.80 eV above that.", "The remaining notes are on the crystal's structure and ground state.", "The ground state's moments on plutonium are the spins alone, without the orbital moments that spin–orbit coupling brings. The real moments on plutonium, and their order, may be quite different, or they may vanish.", "The electrons with a U may settle in several states, and this is the lowest that a search found in this cell.", "The ground state's band edges weren't searched for again with spin–orbit coupling, so its gap with that may be too wide."]}, "run_times": {"this_property": ["r²SCAN+U single point with density of states (36 atoms, 4×4×4 k-mesh, 9×9×9 k-mesh for the density of states, spin-polarised): 4.7 min on 16 vCPUs (Intel Xeon)."]}}